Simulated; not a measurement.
{"formula": "BaAg2TiF8", "space_group": "P2/m", "property": "Seebeck coefficient against doping and temperature", "of": {"carriers": "holes"}, "method": {"name": "Boltzmann equation at a constant relaxation time, on r²SCAN's bands with spin–orbit coupling", "program": "The DFT code and BoltzTraP2 26.3.1", "known_error": "In our only tests with gaps over 1 eV in r²SCAN, on three oxides and TiCoSb, whose gaps reach 2.2 eV, it fell short of all 14 measured coefficients, typically by a third."}, "notes": ["BoltzTraP2 interpolated the bands from 79 k-points that symmetry leaves distinct, and misses further points near the edges by about 1 meV.", "Each mass is that of one parabolic band with as many holes and the same conductivity or Seebeck coefficient.", "The values without an axis are for grains of all orientations side by side. In so low a symmetry the axes are the conductivity's principal ones, which are found anew at each doping and temperature.", "While one sign of carrier conducts, the coefficient depends on how the relaxation time changes with energy, and not on its length. The second set of values has scattering in proportion to the density of states, which in doped crystals missed measurements by more, nearly always falling short, and sometimes had the wrong sign.", "The highest power factor is sought among the dopings of 10¹⁷ to 10²¹ per cm³ that give the coefficient the carriers' own sign, and leave the Fermi level within 0.5 eV of the gap.", "Doping only moves the Fermi level in the static crystal's bands, which is crude at 10²¹ per cm³. Phonon drag and polarons are left out, and whether the crystal can be so doped or so heated isn't calculated.", "The remaining notes are on the crystal's structure and ground state.", "r²SCAN puts Cu's and Ag's filled d levels too high, so such a compound's gap is typically 1 to 2 eV too narrow, and can close."], "caution": "Some of these results are doubtful; see the notes after them.", "structure": {"cell": {"a": 4.525, "b": 7.607, "c": 5.509, "beta": 96.06}, "sites": [["Ag", "2i", 0, 0.2541, 0], ["Ba", "1g", 0.5, 0, 0.5], ["Ti", "1h", 0.5, 0.5, 0.5], ["F", "2m", 0.0209, 0, 0.7538], ["F", "2n", 0.1547, 0.5, 0.2824], ["F", "4o", 0.3648, 0.3182, 0.6931]], "relaxed_in": "r²SCAN", "starting_structure": "a calculated one from the Alexandria database"}, "values": {"net_doping_per_cm3": [1e+18, 1e+19, 1e+20, 1e+21], "seebeck_coefficient_microvolt_per_K": {"300 K": [773, 574, 376, 173], "600 K": [791, 593, 394, 189], "900 K": [798, 600, 401, 196]}, "seebeck_coefficient_with_scattering_by_density_of_states_microvolt_per_K": {"300 K": [758, 560, 362, 162], "600 K": [790, 592, 393, 190], "900 K": [801, 603, 404, 200]}, "seebeck_coefficient_by_axis_microvolt_per_K": {"best conducting": {"300 K": [774, 575, 376, 173], "600 K": [791, 593, 394, 189], "900 K": [797, 598, 399, 194]}, "second": {"300 K": [765, 566, 368, 168], "600 K": [790, 592, 392, 188], "900 K": [803, 604, 405, 202]}, "third": {"300 K": [782, 584, 385, 179], "600 K": [794, 596, 396, 191], "900 K": [804, 606, 407, 203]}}, "conductivity_over_relaxation_time_1e18_per_ohm_m_s": {"300 K": [0.0028, 0.028, 0.28, 2.6], "600 K": [0.0017, 0.017, 0.17, 1.5], "900 K": [0.0012, 0.012, 0.11, 1.1]}, "conductivity_over_relaxation_time_by_axis_1e18_per_ohm_m_s": {"best conducting": {"300 K": [0.0065, 0.065, 0.64, 5.9], "600 K": [0.0039, 0.039, 0.38, 3.5], "900 K": [0.0027, 0.027, 0.27, 2.4]}, "second": {"300 K": [0.0015, 0.015, 0.15, 1.3], "600 K": [0.00086, 0.0086, 0.085, 0.77], "900 K": [0.0006, 0.006, 0.059, 0.54]}, "third": {"300 K": [0.00046, 0.0046, 0.046, 0.43], "600 K": [0.00029, 0.0029, 0.028, 0.26], "900 K": [0.0002, 0.002, 0.02, 0.18]}}, "fermi_level_below_the_valence_band_top_eV": {"300 K": [-0.19, -0.13, -0.07, 0.0], "600 K": [-0.42, -0.3, -0.18, -0.05], "900 K": [-0.65, -0.48, -0.3, -0.11]}, "conductivity_mass_in_electron_masses": {"300 K": [10, 10, 10, 11], "600 K": [17, 17, 17, 19], "900 K": [24, 24, 25, 27]}, "seebeck_mass_in_electron_masses": {"300 K": [8.7, 8.7, 8.6, 7.5], "600 K": [5.0, 5.0, 5.0, 4.4], "900 K": [3.5, 3.5, 3.5, 3.1]}, "highest_power_factor_over_relaxation_time_1e10_W_per_m_K2_s": {"300 K": 7.8, "600 K": 5.4, "900 K": 4.0}, "doping_at_that_power_factor_per_cm3": {"300 K": 8e+20, "600 K": 9e+20, "900 K": 9e+20}, "seebeck_coefficient_at_that_power_factor_microvolt_per_K": {"300 K": 194, "600 K": 203, "900 K": 207}, "gap_of_these_bands_eV": 2.13}, "ground_state": {"method": "r²SCAN", "program": "dft", "energy_above_hull_meV_per_atom": 79, "magnetic_order": "none"}, "notes_on_the_results": {"notes": ["The holes are so heavy that they may hop rather than move in bands, which the calculation assumes.", "The bands have a gap of 2.13 eV, against a gap of 2.18 eV without spin–orbit coupling.", "Within 0.3 eV of their top, the valence bands have maxima at the zone-boundary point k = (0.5, 0, 0) (one valley). Here k is in the reciprocal axes of the conventional cell. Valleys with a barrier of under 15 meV between them count as one."]}, "run_times": {"this_property": ["r²SCAN+SOC single point with band energies, 2 runs (12 atoms, 48 k-points): 12 s (bands at 49 k-points) and 35 s (bands at 70 k-points) on 16 vCPUs.", "BoltzTraP2, band interpolation and Boltzmann transport (12 atoms, 10 bands, 79 irreducible k-points): 4 s on 4 vCPUs (Intel Xeon).", "BoltzTraP2, band interpolation and search for valleys (12 atoms, 10 bands, 79 irreducible k-points): 2 s on 4 vCPUs (Intel Xeon).", "Together these used 13 vCPU-minutes."]}}